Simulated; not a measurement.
{"formula": "ScHfRh4Si2", "space_group": "Amm2", "property": "optical response and colour of a metal", "method": {"name": "r²SCAN", "program": "dft", "known_error": "In our tests on 21 metals, its reflectance near 633 nm missed the measured one by 4 percentage points in the median, but by 19 to 28 in copper, TiN and AuAl₂, and in an earlier test by 38 in VN."}, "notes": ["The spectrum is that of independent particles, without local fields or spin–orbit coupling. The free electrons' damping isn't calculated, but taken as 0.1 eV. The transitions between bands are smeared by 0.1 eV, and their lifetimes, which would smooth peaks and dips, are left out.", "A reflectance is a flat surface's at normal incidence, and the colour is that of its mirror reflection in daylight. They and ε are means over polarisations. The film is free-standing and has that mean ε, and the sunlight is AM1.5G. The sphere is far smaller than the wavelength, and a value for a range is a mean over photon energy.", "The lowest plasmon is taken as the first energy at which ε₁ rises through zero with an ε₂ under 2, or under 5 if that zero is sharp. The strongest peak of energy loss can lie far higher. Over 8 eV ε₁ often grazes zero, so the plasmon can be many eV wide, and another zero could have counted. Its energy hasn't been tested against measurement."], "values": {"unscreened_plasma_energy_of_free_electrons_eV": 3.38, "least_unscreened_plasma_energy_over_polarisations_eV": 2.62, "polarisation_of_plasmon_and_onset": "along c", "lowest_plasmon_eV": 19.44, "interband_onset_eV": null, "reflectance_percent": {"450 nm": 43, "550 nm": 47, "633 nm": 48, "650 nm": 48}, "permittivity_at_633_nm": {"ε1": 10, "ε2": 20}, "interband_ε2": {"0.5 eV": 33, "0.75 eV": 14, "1 eV": 10, "1.25 eV": 15, "1.5 eV": 17, "2 eV": 20, "3 eV": 14, "5 eV": 12}, "colour_CIELAB": {"L*": 74, "a*": 1, "b*": 4, "C*": 4}, "sunlight_absorbed_by_an_opaque_piece_percent": 52, "daylight_through_a_10_nm_film_percent": 24, "width_of_hyperbolic_range_eV": 0.14, "absorption_of_a_small_sphere_in_water_um2_per_um3": {"400 to 700 nm": 12, "700 to 1350 nm": 5.3}, "mean_interband_ε2_from_800_to_2500_nm": 16}, "structure": {"cell": {"a": 7.181, "b": 3.132, "c": 10.677}, "sites": [["Sc", "2a", 0, 0, 0], ["Hf", "2b", 0.5, 0, 0.061], ["Rh", "4c", 0.2065, 0, 0.666], ["Rh", "4c", 0.2967, 0, 0.3937], ["Si", "2a", 0, 0, 0.274], ["Si", "2b", 0.5, 0, 0.7871]], "relaxed_in": "r²SCAN", "starting_structure": "a calculated one from the Open Quantum Materials Database"}, "ground_state": {"method": "r²SCAN", "program": "dft", "energy_above_hull_meV_per_atom": 48, "magnetic_order": "none"}, "notes_on_the_results": {"notes": ["The free electrons' plasma energy is 3.38 eV (2.6 along a, 3.6 along b and 3.8 along c). The plasmon is given for light polarised along c, where the crystal conducts best. That polarisation's ε₁ first rises through zero at 0.97 eV, but with an ε₂ of 11 that is too damped to count as a plasmon. The lowest zero that is sharp, or has little loss, is the plasmon at 19.44 eV.", "Up to 8 eV, the mean ε₂ of the transitions between bands has local peaks of 20 at 2.0 eV and 16 at 4.0 eV. For light polarised along c, the ε₂ of the transitions between bands is already over 1 at 0.3 eV, the lowest energy that is looked at, so no onset is given. A clear window, in which it stays under 1 just above the plasmon, is looked for only where the plasmon lies under 5 eV.", "At 633 nm, by axis, ε is 18 + 32i along a, 2.3 + 15i along b and 10 + 13i along c. Depending on the polarisation, it reflects 57% along a, 46% along b and 41% along c, a contrast of 16 points.", "Between 0.5 and 5 eV, a small sphere of it in water absorbs with its most prominent peak at 1.02 eV, where its cross-section for each volume is 6.0 μm² per μm³ and ε is −3.9 + 13i for the polarisation that absorbs most. By 5 eV that cross-section has risen further, to 40. The sphere's plasmon needs ε₁ near −3.5 and a small ε₂.", "From 0.72 eV to 0.86 eV the crystal is hyperbolic: ε₁ is negative for one polarisation and positive for another, and in both larger in size than ε₂. The loss matters least at 0.76 eV, where ε is 13 + 10i along a, −27 + 21i along b and −5.7 + 19i along c. Its lower end is set by the positive ε₁, and just beyond it ε is 10 + 11i along a. Its upper end is set by the negative ε₁, and just beyond it ε is −16 + 16i along b."]}, "run_times": {"this_property": ["r²SCAN single point with independent-particle optics (8 atoms, 540 k-points, 270-point k-mesh for the optics, 124 bands, k·p interpolation between the k-points): 1.8 min on 4 vCPUs (AMD EPYC)."]}}